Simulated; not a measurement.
{"formula": "SiTe", "space_group": "P-3m1", "property": "plasma frequency and Fermi velocity", "method": {"name": "r²SCAN+rVV10", "program": "The DFT code and BoltzTraP2 26.3.1", "known_error": "In our tests on 28 metals, its plasma frequencies missed the measured ones by 13% in the median and were mostly too high, most of all in the magnets Fe and FeSn, at 1.7 and 2.6 times the measured."}, "notes": ["BoltzTraP2 interpolated the bands from 1557 irreducible k-points. The sums over the Fermi surface are at 300 K, without spin–orbit coupling. The plasma frequency is Drude's, unscreened. All electrons are taken to have one mean free path λ, which isn't calculated. Correlations that make electrons heavier are left out."], "caution": "Some of these results are doubtful; see the notes after them.", "structure": {"cell": {"a": 3.859, "c": 23.974}, "sites": [["Si", "2c", 0, 0, 0.1986], ["Si", "2d", "1/3", "2/3", 0.1347], ["Si", "2d", "1/3", "2/3", 0.4681], ["Te", "2c", 0, 0, 0.4066], ["Te", "2d", "1/3", "2/3", 0.7398], ["Te", "2d", "1/3", "2/3", 0.9269]], "relaxed_in": "r²SCAN+rVV10", "starting_structure": "a calculated one from the Alexandria database"}, "values": {"plasma_frequency_eV": 1.18, "rms_fermi_velocity_1e5_m_per_s": 4.37, "resistivity_times_mean_free_path_1e-16_ohm_m2": 160, "lowest_plasma_frequency_eV": 0.77, "highest_plasma_frequency_eV": 1.33, "resistivity_times_mean_free_path_along_best_axis_1e-16_ohm_m2": 126, "resistivity_times_mean_free_path_along_worst_axis_1e-16_ohm_m2": 346}, "ground_state": {"method": "r²SCAN+rVV10", "program": "dft", "energy_above_hull_meV_per_atom": 133, "magnetic_order": "none"}, "notes_on_the_results": {"notes": ["The plasma frequency is 1.33 eV in the ab plane and 0.77 along c, with a root mean square of 1.18. On their own k-mesh, these sums have 0.071 states per eV and atom at the Fermi level.", "The resistivity times λ is 126 × 10⁻¹⁶ Ω m² in the ab plane and 346 along c, with a harmonic mean of 160.", "In this method it has few carriers, whose number rests on a slight overlap of the bands, so these figures are only rough.", "The remaining notes are on the crystal's structure and ground state.", "Another structure of this formula, one from Alexandria in space group Cmc2_1, lies 74 meV per atom below the crystal."]}, "run_times": {"this_property": ["r²SCAN+rVV10 single point with band energies, 9 runs (12 atoms, 200 k-points): from 7 s (bands at 38 k-points) to 50 s (bands at 1,557 k-points) on 16 vCPUs (AMD EPYC), summing to 3.0 min.", "BoltzTraP2, band interpolation and Boltzmann transport, 5 runs (12 atoms, 7 bands): from 2 s (38 irreducible k-points) to 12 s (1,557 irreducible k-points) on 4 vCPUs (AMD EPYC), summing to 26 s.", "Together these used 49 vCPU-minutes."]}}